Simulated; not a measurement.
{"formula": "SrSnSe2", "space_group": "Pmn2_1", "property": "Mössbauer parameters", "of": {"nucleus": "119Sn"}, "method": {"name": "r²SCAN+rVV10", "program": "dft", "known_error": "In our tests its isomer shifts missed 27 measured ones by 0.12 mm/s on average, and its splittings were typically a quarter off, and too large for tin(II)."}, "notes": ["The parameters are for atoms at rest. Velocities are for the γ ray of 23.87 keV. The splitting has the sign of eQVzz, for the excited level's tabulated quadrupole moment Q of −132 mb (Stone, IAEA, INDC(NDS)-0833, 2021).", "The isomer shift is against CaSnO₃ or SnO₂, from the density at the nucleus by a straight line that is fitted to the measured shifts of 27 sites. How well it ranks similar crystals hasn't been tested.", "Spin–orbit coupling is left out, which can move the gradients at and beside Sn. In our tests it moved some heavy elements' by next to nothing, and Bi's in Bi₂Se₃ by over half."], "caution": "The crystal's structure or ground state is in some doubt; see the notes after the results.", "values": {"sites": {"Sn": {"isomer_shift_mm_per_s": 3.73, "quadrupole_splitting_mm_per_s": -0.5, "Vzz_1e21_V_per_m2": 5.87, "asymmetry": 0.39, "Vzz_axis": "towards a neighbouring Se"}}}, "structure": {"cell": {"a": 4.314, "b": 12.328, "c": 4.385}, "sites": [["Sr", "2a", 0, 0.1289, 0], ["Sn", "2a", 0, 0.6232, 0.0005], ["Se", "2a", 0, 0.3801, 0.9292], ["Se", "2a", 0, 0.8733, 0.0017]], "relaxed_in": "r²SCAN+rVV10", "starting_structure": "a calculated one from the Open Quantum Materials Database"}, "ground_state": {"method": "r²SCAN+rVV10", "program": "dft", "energy_above_hull_meV_per_atom": 42, "magnetic_order": "none"}, "notes_on_the_results": {"notes": ["By Löwdin's projections, Sn's valence shell holds 1.88 s and 1.70 p electrons, of which the p orbital along the axis of Vzz holds 0.53 electrons, and the two across it 0.58 each on average. These counts move charge from anions to cations, so they compare only between sites with like neighbours, and to about 0.03 electron. In our tests an imbalance of under 0.2 electron followed the gradient poorly. In a few test crystals an s electron was worth about +3.6 mm/s of shift, and a p electron −0.4.", "The remaining notes are on the crystal's structure and ground state.", "Another structure of this formula, one from Alexandria in space group Cm, lies 23 meV per atom below the crystal.", "At its size, the gap in r²SCAN+rVV10 is typically 20 to 40% too narrow, by our tests, and can be under half the real one."]}, "run_times": {"this_property": ["r²SCAN+rVV10 single point with electric field gradients (8 atoms, 168 k-points): 26 s on 4 vCPUs (AMD EPYC).", "r²SCAN+rVV10 single point (8 atoms, 168 k-points): 37 s on 4 vCPUs (AMD EPYC).", "Together these used 4.2 vCPU-minutes."]}}